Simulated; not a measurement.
{"formula": "Ca2PdCu", "space_group": "Fm-3m", "property": "orbital make-up of the electronic states", "method": {"name": "r²SCAN, with Löwdin's projections of the states", "program": "our DFT code", "known_error": "In our tests on 61 crystals, our DFT code and VASP agreed within 0.05 eV on a centre and 1 point on a share nine times in ten, but another choice of orbitals often changes a share by 10 to 60% of itself, and typically moves a centre by 0.1 eV, or by 0.3 for an early metal's d and 0.7 for a metal's p."}, "notes": ["Our DFT code projects the states on free atoms' orbitals, made orthogonal by Löwdin's method, and our own script averages over energy, so counts and shares are approximate.", "A shell's centre is the mean energy of the middle 80% of its filled states, over all its element's atoms, and its marks are the means around their 10% and 90% points. Its count includes its share of the bonds, so a formally empty shell has one too.", "Energies are from the Fermi level, and states are counted down to −12 eV. A shell may have gaps between its marks, so its centre is a mean and needn't be a level. Weight in a distant band can pull a mark far out, and the centre too.", "Densities of states are of both spins, and are converged to about 5%, except beside narrow peaks and in dips. Those at the Fermi level are averaged over about 0.1 eV, so beside a steep edge they take in its tail.", "The empty d shell of Ca is projected on for the shares, and not for the counts.", "The d shell of Ca is wide enough to take in part of the neighbours' states, so its weight at the Fermi level can be too high."], "caution": "Some of these results are doubtful; see the notes after them.", "structure": {"cell": {"a": 7.042}, "sites": [["Ca", "8c", 0.25, 0.25, 0.25], ["Pd", "4a", 0, 0, 0], ["Cu", "4b", 0.5, 0.5, 0.5]], "relaxed_in": "r²SCAN", "starting_structure": "a calculated one from the Alexandria database"}, "values": {"filled_shells": {"Pd 4d": {"electrons_per_atom": 9.7, "centre_eV": -2.92, "lower_mark_eV": -3.4, "upper_mark_eV": -2.4}, "Cu 3d": {"electrons_per_atom": 9.9, "centre_eV": -2.92, "lower_mark_eV": -3.3, "upper_mark_eV": -2.5}}, "states_at_the_fermi_level_per_eV_per_atom": 0.52, "mean_states_per_eV_per_atom_in_ranges_from_the_fermi_level": {"−1.5 to 0 eV": 0.32, "−0.3 to 0 eV": 0.33, "0 to 0.3 eV": 0.65, "0 to 1.5 eV": 0.6}, "shares_at_the_fermi_level_percent": {"Ca 3d": 54, "Pd 4d": 4, "Cu 3d": 2, "the rest": 40}, "states_at_the_fermi_level_per_eV_per_atom_of_its_element": {"Ca 3d": 0.56, "Pd 4d": 0.085, "Cu 3d": 0.036}}, "ground_state": {"method": "r²SCAN", "program": "our DFT code", "energy_above_hull_meV_per_atom": 93, "magnetic_order": "none"}, "notes_on_the_results": {"notes": ["Within 1.5 eV of the Fermi level the density of states, per eV and atom and averaged over about 0.1 eV, is highest (0.68) at +0.55 eV. Within 1.5 eV of the Fermi level it is lowest (0.21) at −0.60 eV.", "The rest of the states lies in shells that aren't named, such as most elements' outer s, or in no orbital, as between the atoms. At the Fermi level it is so large that the named shells are a poor description. Most metals' empty p shells aren't projected on, so their neighbours' counts and shares take in part of that weight.", "The remaining notes are on the crystal's structure and ground state.", "Another structure of this formula, one from OQMD in space group P2_1/m, lies 85 meV per atom below the crystal."]}, "run_times": {"this_property": ["Our DFT code, r²SCAN single point with density of states, 2 runs (4 atoms, 9×9×9 k-mesh, 16×16×16 k-mesh for the density of states): 14 s each on 4 vCPUs (Intel Xeon).", "Of these, the runs added for the analysis of the shells (methods run: r²SCAN) used 56 vCPU-seconds.", "Of these, the runs added for the analysis of the Fermi level (methods run: r²SCAN) used 56 vCPU-seconds.", "A calculation may also rest on runs that weren't added for it."]}}